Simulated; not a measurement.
{"formula": "Y8P3NSe3", "space_group": "R-3m", "property": "Bader charges", "method": {"name": "r²SCAN, with Bader's analysis of the density", "program": "our DFT code", "known_error": "In our tests on over 100 crystals, our DFT code's and VASP's mean charges of an element differed by 0.01 e in the median, and by about 0.3 e at most, in perchlorates, where our DFT code's match a calculation with all the electrons."}, "notes": ["Sites are numbered by element in the order of the structure's list, and are given only where an element's atoms differ by 0.05 e or more.", "A Bader charge is not an oxidation state: in a salt it's usually smaller, and in an alloy it also counts how the atoms share the space.", "Our own script averages the atoms' charges, and gives any maximum of the density on a bond between two like atoms of a non-metal or metalloid to those atoms.", "Electrons between the atoms, as in an electride, count as an atom's unless the density has a maximum there."], "structure": {"cell": {"a": 7.884, "c": 19.813}, "sites": [["Y", "6c", 0, 0, 0.2429], ["Y", "18h", 0.1545, 0.8455, 0.5716], ["P", "9d", 0.5, 0, 0.5], ["N", "3b", 0, 0, 0.5], ["Se", "9e", 0.5, 0, 0]], "relaxed_in": "r²SCAN", "starting_structure": "a calculated one from the Alexandria database"}, "values": {"mean_charges_e": {"Y": 1.67, "P": -2.16, "N": -2.06, "Se": -1.61}, "charges_of_unlike_sites_e": {"Y1": 1.78, "Y2": 1.64}, "mean_basin_volumes_Å3": {"Y": 17.9, "P": 31.8, "N": 19.1, "Se": 32.7}}, "ground_state": {"method": "r²SCAN", "program": "our DFT code", "energy_above_hull_meV_per_atom": 103, "magnetic_order": "none"}, "run_times": {"this_property": ["Our DFT code, r²SCAN single point with Bader charges (15 atoms, 320 k-points): 11 s on 16 vCPUs (AMD EPYC)."]}}